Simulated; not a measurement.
{"formula": "Na3PaPu2Se6", "space_group": "C2/m", "property": "electric field gradients and quadrupole couplings", "method": {"name": "r²SCAN+rVV10", "program": "dft", "known_error": "In our tests on 74 crystals, none a known magnet or with a U, 83 quadrupole couplings lay typically 10% from the measured ones, but small ones can be far off, and in four salts with nearly degenerate d orbitals Fe's Mössbauer splittings were mostly 1.6 to 3 times too large."}, "notes": ["The gradients are for atoms at rest. Vzz is the tensor's principal value of largest size. A coupling is the size of eQVzz/h, for the isotope's tabulated quadrupole moment Q (Stone, IAEA, INDC(NDS)-0833, 2021). A site's number counts its element's sites in the structure's order.", "Spin–orbit coupling is left out, which can move the gradients at and beside Pa and Pu. In our tests it moved some heavy elements' by next to nothing, and Bi's in Bi₂Se₃ by over half.", "The gradients are those of the magnetic state, whose order, uneven filling of the orbitals or slight distortion can give a site a gradient or an asymmetry that the structure's symmetry forbids. Where it makes a site's atoms differ, the largest is given. An NQR line leaves out the hyperfine field of that order, which would split it.", "The remaining notes are on the crystal's structure and ground state.", "Few compounds of Pa have been made, so a missing competing phase is likelier than usual.", "A partly filled 5f shell has several states in r²SCAN, and a calculation can end in one that is up to 0.1 eV per atom above the lowest, with another gap and another ranking of the magnetic orders.", "The ground state's moments on protactinium and plutonium are the spins alone, without the orbital moments that spin–orbit coupling brings. The real moments on protactinium and plutonium, and their order, may be quite different, or they may vanish.", "r²SCAN puts the filled 5f levels of protactinium and plutonium too high and the empty ones too low, which can close a gap, and then makes its magnetic order unreliable.", "r²SCAN+rVV10 can give a metal moments that are too large, or that the real one lacks, and can choose the wrong order."], "caution": "Some of these results are doubtful; see the notes after them.", "values": {"sites": {"Na1": {"Vzz_1e21_V_per_m2": 0.23, "asymmetry": 0.65, "Vzz_axis": "towards a neighbouring Se", "isotope": "23Na", "quadrupole_coupling_size_MHz": 0.58, "highest_NQR_line_MHz": 0.31}, "Na2": {"Vzz_1e21_V_per_m2": -0.16, "asymmetry": 0.11, "Vzz_axis": "at 13° to its shortest bond (to Se)", "isotope": "23Na", "quadrupole_coupling_size_MHz": 0.4, "highest_NQR_line_MHz": 0.2}, "Pa": {"Vzz_1e21_V_per_m2": null}, "Pu": {"Vzz_1e21_V_per_m2": null}, "Se1": {"Vzz_1e21_V_per_m2": -0.81, "asymmetry": 0.11}, "Se2": {"Vzz_1e21_V_per_m2": -0.96, "asymmetry": 0.31}}}, "structure": {"cell": {"a": 7.297, "b": 12.716, "c": 7.267, "beta": 109.76}, "sites": [["Na", "2a", 0, 0, 0], ["Na", "4g", 0, 0.3316, 0], ["Pa", "2d", 0, 0.5, 0.5], ["Pu", "4h", 0, 0.1666, 0.5], ["Se", "4i", 0.2527, 0, 0.7367], ["Se", "8j", 0.2417, 0.3375, 0.739]], "relaxed_in": "r²SCAN+rVV10", "starting_structure": "a calculated one from the Alexandria database"}, "ground_state": {"method": "r²SCAN+rVV10", "program": "dft", "energy_above_hull_meV_per_atom": 2, "magnetic_order": "ferromagnetic", "kind_of_order_is_decided_in_this_method": false}, "notes_on_the_results": {"notes": ["In 10²¹ V/m², Vzz comes out as +4.49 (asymmetry 0.35) at Pa and +10.3 (asymmetry 0.79) at Pu. That isn't given as a value, since the f shell may be partly filled, and this calculation can't be relied on for which of its orbitals are filled.", "At Se1 and Se2, a coarser mesh of k-points may change the gradient by up to a quarter, or by 0.04 × 10²¹ V/m² where it is small.", "The remaining notes are on the crystal's structure and ground state.", "The magnetic order is undecided, since the lowest states are too close to rank with confidence."]}, "run_times": {"this_property": ["r²SCAN+rVV10 single point with electric field gradients (12 atoms, 600 k-points, spin-polarised): 13 min on 32 vCPUs (Intel Xeon).", "r²SCAN+rVV10 single point with electric field gradients (12 atoms, 288 k-points, spin-polarised): 12 min on 16 vCPUs (Intel Xeon).", "Together these used 9.9 vCPU-hours."]}}